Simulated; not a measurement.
{"formula": "Rb2Mg5Sb4", "space_group": "Cmcm", "property": "Mössbauer parameters", "of": {"nucleus": "121Sb"}, "method": {"name": "r²SCAN+rVV10", "program": "dft", "known_error": "In our tests its isomer shifts missed 16 measured ones by 0.5 mm/s on average, and its quadrupole couplings missed 83 measured ones of various elements, three of them Sb's, by 10% in the median."}, "notes": ["The parameters are for atoms at rest. Velocities are for the γ ray of 37.13 keV. The coupling is eQVzz, for the ground level's tabulated quadrupole moment Q of −543 mb (Stone, IAEA, INDC(NDS)-0833, 2021). A site's number counts its element's sites in the structure's order.", "The isomer shift is against InSb, from the density at the nucleus by a straight line that is fitted to the measured shifts of 16 sites. In our tests that line put InSb itself at +0.47 mm/s, and not at zero. How well it ranks similar crystals hasn't been tested.", "Spin–orbit coupling is left out, which can move the gradients at and beside Sb. In our tests it moved some heavy elements' by next to nothing, and Bi's in Bi₂Se₃ by over half.", "The remaining notes are on the crystal's structure and ground state.", "The gap in r²SCAN+rVV10 is typically 20 to 30% too narrow, by our tests.", "With spin–orbit coupling a gap in r²SCAN+rVV10 is usually too narrow, so it needn't be nearer the real one than the gap without."], "values": {"sites": {"Sb1": {"isomer_shift_mm_per_s": 1.33, "quadrupole_coupling_mm_per_s": -1.31, "Vzz_1e21_V_per_m2": 2.98, "asymmetry": 0.44, "Vzz_axis": "towards a neighbouring Mg"}, "Sb2": {"isomer_shift_mm_per_s": 1.42, "quadrupole_coupling_mm_per_s": -1.21, "Vzz_1e21_V_per_m2": 2.76, "asymmetry": 0.75, "Vzz_axis": "towards a neighbouring Mg"}}, "mean_isomer_shift_mm_per_s": 1.38}, "structure": {"cell": {"a": 13.063, "b": 7.8, "c": 13.09}, "sites": [["Rb", "8e", 0.217, 0, 0], ["Mg", "4c", 0, 0.0013, 0.25], ["Mg", "8f", 0, 0.3617, 0.6126], ["Mg", "8g", 0.1392, 0.3736, 0.25], ["Sb", "8f", 0, 0.2647, 0.0929], ["Sb", "8g", 0.1602, 0.746, 0.25]], "relaxed_in": "r²SCAN+rVV10", "starting_structure": "a guess, made by putting other elements into another crystal's structure, and relaxing or resizing it with learned potentials"}, "ground_state": {"method": "r²SCAN+rVV10", "program": "dft", "energy_above_hull_meV_per_atom": 0, "magnetic_order": "none"}, "notes_on_the_results": {"notes": ["By Löwdin's projections, Sb1's valence shell holds 1.78 s and 4.92 p electrons, of which the p orbital along the axis of Vzz holds 1.62 electrons, and the two across it 1.65 each on average; Sb2's valence shell holds 1.79 s and 4.92 p electrons, of which the p orbital along the axis of Vzz holds 1.62 electrons, and the two across it 1.65 each on average. These counts move charge from anions to cations, so they compare only between sites with like neighbours, and to about 0.03 electron. In our tests an imbalance of under 0.2 electron followed the gradient poorly. In a few test crystals an s electron was worth about −19 mm/s of shift, and a p electron +1."]}, "run_times": {"this_property": ["r²SCAN+rVV10 single point with electric field gradients (22 atoms, 75 k-points): 17 s on 16 vCPUs (Intel Xeon).", "r²SCAN+rVV10 single point (22 atoms, 75 k-points): 23 s on 16 vCPUs (Intel Xeon).", "Together these used 11 vCPU-minutes."]}}